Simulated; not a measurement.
{"formula": "TiPtZn", "space_group": "P-3m1", "property": "relaxed structure and formation energy", "method": {"name": "r²SCAN", "program": "dft", "known_error": "On alloys and other crystals with few anions or none in our tests, it missed measured formation enthalpies by 0.05 eV per atom and volumes by 1.5% on average. Its competing phases and elements may have used any of our builds. Put on one zero, their energies agreed within 0.13 meV per atom in nine of ten, but about one magnetic run in fifty ended in another state."}, "notes": ["The values with spin–orbit coupling rest on a further run, with no atom moved. All the others leave it out.", "The hull is built from a list of measured and predicted phases of these elements, in the same method. Most of those were relaxed by a learned potential and then loosely by DFT, which in a few left the potential's cell as it was.", "In our tests the cohesive energies of 22 transition metals missed by 0.4 eV per atom on average, and a compound carries its elements' errors in proportion.", "The states at the Fermi level are averaged over about 0.1 eV.", "A label such as Zn1 counts that element's sites, in the structure's order.", "The formation energy is relative to ω-Ti (lower in r²SCAN than its usual form), fcc Pt and hcp Zn."], "values": {"formation_energy_eV_per_atom": -0.776, "energy_above_hull_meV_per_atom": 10, "cohesive_energy_eV_per_atom": 4.72, "band_gap_eV": 0.0, "states_at_fermi_level_per_eV_per_atom": 0.3, "unenhanced_sommerfeld_coefficient_mJ_per_K2_per_mol_of_atoms": 0.71, "density_g_per_cm3": 11.2, "volume_Å3_per_atom": 15.24, "magnetic_order": "none", "formation_energy_with_spin_orbit_eV_per_atom": -0.766, "band_gap_with_spin_orbit_eV": 0.0, "states_at_fermi_level_with_spin_orbit_per_eV_per_atom": 0.31, "dimensions_of_bonding": 3, "is_polar": false, "nearest_neighbours_Å": {"Ti–Pt": 2.57, "Zn–Zn": 2.7}, "neighbours": {"Ti": "5 Pt (4 at 2.57 and 1 at 2.84 Å) and 6 Zn (3 at 2.79 and 3 at 3.00 Å)", "Pt": "5 Ti (4 at 2.57 and 1 at 2.84 Å) and 6 Zn (3 at 2.85 and 3 at 2.93 Å)", "Zn1": "2 Zn at 2.70 Å, 6 Ti at 2.79 Å and 6 Pt at 2.93 Å", "Zn2": "2 Zn at 2.70 Å, 6 Pt at 2.85 Å and 6 Ti at 3.00 Å"}, "shortest_distances_of_other_pairs_Å": {"Ti–Ti": 3.42, "Pt–Pt": 3.6}, "lowest_mixture_of_other_formulas": [{"formula": "TiPtZn2", "space_group": "F-43m", "share_of_atoms": 0.667, "formation_energy_eV_per_atom": -0.599, "structure_is_from": "OQMD"}, {"formula": "TiPt", "space_group": "P2_1/m", "share_of_atoms": 0.333, "formation_energy_eV_per_atom": -1.005, "structure_is_by_analogy": true}], "energy_above_that_mixture_meV_per_atom": -41}, "structure": {"cell": {"a": 4.42, "c": 5.405}, "sites": [["Ti", "2d", "1/3", "2/3", 0.21], ["Pt", "2d", "1/3", "2/3", 0.7345], ["Zn", "1a", 0, 0, 0], ["Zn", "1b", 0, 0, 0.5]], "relaxed_in": "r²SCAN", "before_relaxation": {"source": "a calculated one from the Open Quantum Materials Database", "space_group": "P-3m1", "cell": {"a": 4.443, "c": 5.44}, "sites": [["Ti", "2d", "1/3", "2/3", 0.2097], ["Pt", "2d", "1/3", "2/3", 0.7346], ["Zn", "1a", 0, 0, 0], ["Zn", "1b", 0, 0, 0.5]]}}, "notes_on_the_results": {"notes": ["DFT reaches this structure both by itself and after a learned potential has taken the relaxation's first steps. No distortion of lower symmetry was looked for, except any that an order of spins or orbitals brings, so the crystal may be unstable against one.", "The crystal lies 10 meV per atom above another structure of this formula, one built by analogy with a form of TiNiZn, in space group Cmcm. That structure has a formation energy of −0.786 eV per atom and 15.3 Å³ per atom, and is listed with 6 atoms in its primitive cell. On its own mesh of k-points, that structure's gap is zero in r²SCAN.", "No lower state came from starting with parallel spins."]}, "run_times": {"relaxation_and_ground_state": ["The learned potential PET-MAD, first guess at the structure, which DFT may not use (6 atoms): 10 s on 4 vCPUs (AMD EPYC).", "r²SCAN single point, 6 runs (6 atoms): from 6 s (448 k-points, light settings) to 24 s (972 k-points) on 4 vCPUs, summing to 74 s.", "r²SCAN relaxation, 2 runs (6 atoms): 7 s (144 k-points, 5 steps) and 12 s (525 k-points, 6 steps) on 4 vCPUs (AMD EPYC).", "r²SCAN single point with band energies (6 atoms, 486 k-points, bands at 231 k-points): 11 s on 4 vCPUs (AMD EPYC).", "r²SCAN single point with density of states (6 atoms, 243 k-points, 1,944-point k-mesh for the density of states): 16 s on 4 vCPUs (Intel Xeon).", "r²SCAN+SOC single point with density of states (6 atoms, 243 k-points, 1,944-point k-mesh for the density of states): 20 s on 16 vCPUs (Intel Xeon).", "Together these used 14 vCPU-minutes."]}}